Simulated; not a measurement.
{"formula": "Ni4Ir2Pt3", "space_group": "C2/m", "property": "orbital make-up of the electronic states", "method": {"name": "r²SCAN, with Löwdin's projections of the states", "program": "our DFT code", "known_error": "In our tests on 61 crystals, our DFT code and VASP agreed within 0.05 eV on a centre and 1 point on a share nine times in ten, but another choice of orbitals often changes a share by 10 to 60% of itself, and typically moves a centre by 0.1 eV, or by 0.3 for an early metal's d and 0.7 for a metal's p."}, "notes": ["Our DFT code projects the states on free atoms' orbitals, made orthogonal by Löwdin's method, and our own script averages over energy, so counts and shares are approximate.", "A shell's centre is the mean energy of the middle 80% of its filled states, over all its element's atoms, and its marks are the means around their 10% and 90% points. Its count includes its share of the bonds, so a formally empty shell has one too.", "Energies are from the Fermi level, and states are counted down to −12 eV. A shell may have gaps between its marks, so its centre is a mean and needn't be a level. Weight in a distant band can pull a mark far out, and the centre too.", "Densities of states are of both spins, and are converged to about 5%, except beside narrow peaks and in dips. Those at the Fermi level are averaged over about 0.1 eV, so beside a steep edge they take in its tail.", "The rest of the states lies in shells that aren't named, such as most elements' outer s, or in no orbital, as between the atoms. Most metals' empty p shells aren't projected on, so their neighbours' counts and shares take in part of that weight.", "These states are calculated without spin–orbit coupling, which would split Ir 5d and Pt 5d.", "The remaining notes are on the crystal's structure and ground state.", "r²SCAN can give a metal moments that are too large, or that the real one lacks, and can choose the wrong order."], "structure": {"cell": {"a": 13.787, "b": 2.689, "c": 6.441, "beta": 90.15}, "sites": [["Ni", "4i", 0.2211, 0, 0.3319], ["Ni", "4i", 0.4411, 0, 0.6686], ["Ir", "4i", 0.3306, 0, 0.9944], ["Pt", "2a", 0, 0, 0], ["Pt", "4i", 0.1123, 0, 0.6502]], "relaxed_in": "r²SCAN", "starting_structure": "a calculated one from the Alexandria database"}, "values": {"filled_shells": {"Ni 3d": {"electrons_per_atom": 8.7, "centre_eV": -2.2, "lower_mark_eV": -4.3, "upper_mark_eV": -0.7}, "Ir 5d": {"electrons_per_atom": 7.9, "centre_eV": -3.59, "lower_mark_eV": -6.5, "upper_mark_eV": -0.6}, "Pt 5d": {"electrons_per_atom": 9.0, "centre_eV": -3.81, "lower_mark_eV": -6.3, "upper_mark_eV": -1.0}}, "states_at_the_fermi_level_per_eV_per_atom": 0.96, "mean_states_per_eV_per_atom_in_ranges_from_the_fermi_level": {"−1.5 to 0 eV": 1.46, "−0.3 to 0 eV": 1.1, "0 to 0.3 eV": 0.95, "0 to 1.5 eV": 0.7}, "shares_at_the_fermi_level_percent": {"Ni 3d": 53, "Ir 5d": 21, "Pt 5d": 19, "the rest": 7}, "states_at_the_fermi_level_per_eV_per_atom_of_its_element": {"Ni 3d": 1.13, "Ir 5d": 0.9, "Pt 5d": 0.55}}, "ground_state": {"method": "r²SCAN", "program": "our DFT code", "energy_above_hull_meV_per_atom": 63, "magnetic_order": "ferromagnetic"}, "notes_on_the_results": {"notes": ["Within 1.5 eV of the Fermi level the density of states, per eV and atom and averaged over about 0.1 eV, is highest (1.96) at −1.20 eV. Within 1.5 eV of the Fermi level it is lowest (0.32) at the upper end of that range."]}, "run_times": {"this_property": ["Our DFT code, r²SCAN single point with density of states (9 atoms, 1,014 k-points, 6,250-point k-mesh for the density of states, spin-polarised): 5.1 min on 16 vCPUs (Intel Xeon)."]}}